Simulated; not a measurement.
{"formula": "Bi2MnTe4", "space_group": "R-3m", "property": "the optical frequencies, with the atoms that move in each", "method": {"name": "lattice dynamics at Γ, starting from the crystal as relaxed in PBE0", "program": "our DFT code", "as_run": ["Our DFT code calculated the vibrations at Γ by perturbation theory in PBE0, for the relaxed crystal, in its magnetic order. The force constants come from a coarser k-mesh than usual, on which soft polar vibrations come out too soft."], "in_general": "The harmonic frequencies at the zone centre of the primitive cell are calculated in the ground state's own method and magnetic order, for a metal or an insulator. They leave out the longitudinal shift, anharmonicity and the rest of the zone, so they can't show that a crystal is stable. Against 15 or more crystals' measurements, r²SCAN's and HSE06's highest frequency was typically 2 or 3% off, more if soft. Our DFT code gives the force constants, or VASP the forces on displaced atoms, from which our own scripts take them. The scripts impose the crystal's symmetry and the acoustic sum rule, and find the modes."}, "notes": ["Our DFT code calculated the vibrations at Γ by perturbation theory in PBE0, for the relaxed crystal, in its magnetic order. The force constants come from a coarser k-mesh than usual, on which soft polar vibrations come out too soft."], "caution": "Some of these results are doubtful; see the notes after them.", "values": {"lowest_optical_vibration_at_Γ_in_cm⁻¹": null, "highest_vibration_at_Γ_without_the_longitudinal_shift_in_cm⁻¹": null}, "structure": {"cell": {"a": 4.334, "c": 42.86}, "sites": [["Bi", "6c", 0, 0, 0.4195], ["Mn", "3a", 0, 0, 0], ["Te", "6c", 0, 0, 0.1259], ["Te", "6c", 0, 0, 0.2968]], "relaxed_in": "PBE0", "starting_structure": "a measured one from the Crystallography Open Database"}, "notes_on_the_results": {"notes": ["This tool's values are printed only as calculated, and are too unsure to count as results. It has a soft vibration that may be polar, which may need a finer k-mesh than is used for a cell of this size.", "Optical vibrations at Γ in cm⁻¹, each with the element that has the largest share of its kinetic energy: 25 (×2, 63% Bi), 42 (51% Bi), 50 (×2, 54% Te), 59 (×2, 79% Te), 88 (79% Te), 92 (×2, 53% Te), 111 (×2, 85% Te), 121 (99% Te), 128 (×2, 52% Mn), 140 (44% Te), 152 (52% Te), 160 (55% Mn). In a polar crystal these are the transverse frequencies.", "Each element's frequency in cm⁻¹, if one of its atoms moved in every primitive cell, all in step, with the other atoms held, as a root mean square over sites and directions: Bi 76, Mn 122 and Te 91. The root mean square of all the frequencies at Γ, with the three acoustic ones as zero, is 93 cm⁻¹."]}, "run_times": {"this_calculation": ["Our DFT code, PBE0 DFPT Γ-point phonons with their ground state (14 atoms, 16 k-points, spin-polarised): 2.1 h on 32 vCPUs (Intel Xeon)."]}}